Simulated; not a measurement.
{"molecule": "OsS3", "what": "The cross section and rate for the ionisation of osmium trisulfide by electrons, with its polarisability, in the gas", "formula": "OsS3", "about": "Each species is calculated as one molecule in vacuum, in its lowest form found. Molecules are chosen to fill series, and some have never been made.", "series": ["The ions of MS3, in the gas", "The ions of OsSₙ, in the gas"], "method": {"structure": "The lowest form found of the neutral, a singlet, from starts that the learned potential OrbMol-v2 proposed. It was relaxed in ωB97X-D3(BJ), in PySCF.", "cross_section": "The binary-encounter-Bethe (BEB) model of Kim and Rudd (Phys. Rev. A 50, 3954), a formula with no fitted constant, on the binding and kinetic energies of Hartree–Fock orbitals from PySCF 2.15.1. Those are in def2-TZVP. The level with the largest share (91%) of the orbital that ωB97X-D3(BJ)'s ion lacks is moved to ωB97M-V's vertical ionisation energy, as is any that lies above that, and the others keep Hartree–Fock's energies, which are often too deep. The rates depend strongly on those levels, so they're rougher than the peak. It's the total over all the ions that a collision gives, but leaves out excitation followed by autoionisation. Orbitals of like energies are listed together. Atoms beyond Ne have that basis uncontracted, and SBKJC core potentials, after Huo and Kim (Chem. Phys. Lett. 319, 576). Ionisation from those cores is left out.", "on_G₀W₀'s_levels": "The same sum, on ωB97X-D3(BJ)'s orbitals in that basis, with their binding energies from PySCF's G₀W₀ (density-fitted, by analytic continuation), and with no level moved. Each estimates a band of the photoelectron spectrum, without spin–orbit coupling, though beyond about 20 eV a real band often breaks up into satellites. Levels that DFT puts deeper than 40 eV only keep DFT's energies, and are marked so. A level's make-up is Löwdin's, in the free atoms' orbitals.", "dipole_and_polarisability": "ωB97M-V without its VV10 term, in PySCF, with all electrons in x2c-TZVPPall and diffuse functions. The polarisability is the electronic part alone, from the dipole in small static fields."}, "checks_against_measurements": ["On 1 measured peak cross section of a transition metal's compound, BEB on Hartree–Fock's levels is off by 0.30 Å² (2.0%), but that is too few to judge. BEB on G₀W₀'s levels is off by 9.7%.", "The rates, and the cross sections away from the peak, aren't checked.", "On 23 measured first photoelectron bands of transition metals' compounds (mostly closed shells), G₀W₀ is off by a mean of 0.25 eV (2.6%) and at most 0.7 eV, which passes the limit of 5% that was set beforehand. Their deeper levels aren't checked.", "On 16 measured polarisabilities (of hydrides, halides, three metallocenes and OsO4), ωB97M-V is off by a mean of 0.31 Å³ (3.6%), which passes the limit of 6% that was set beforehand, as do its trends. It had no case like this one, so this counts as unchecked."], "vertical_ionisation_energy_eV": {"ωB97M-V": 9.66, "PBE0-D3(BJ)": 9.55, "r²SCAN-D4": 9.48, "B2GP-PLYP-D3(BJ)": 9.74, "CCSD(T)": 9.63}, "Hartree–Fock_orbitals_[binding_eV,kinetic_eV,electrons]": [[10.1, 20.2, 2], [10.6, 17.3, 2], [11.6, 20.7, 4], [11.6, 37.5, 2, "moved to the ionisation energy"], [13.2, 31.1, 4], [15.1, 34.3, 2], [15.4, 32.2, 4], [25.5, 17.0, 4], [26.7, 14.6, 2], [65.7, 56.5, 6], [111.0, 42.9, 2]], "BEB_cross_section_Å²": {"10 eV": 0.0424, "12 eV": 0.932, "15 eV": 3.17, "20 eV": 6.94, "30 eV": 11.5, "50 eV": 14.7, "70 eV": 15.0, "100 eV": 14.2, "200 eV": 10.9, "500 eV": 6.23, "1000 eV": 3.74}, "its_peak": {"eV": 64, "Å²": 15.0}, "BEB_rate_coefficient_for_Maxwellian_electrons_m³_per_s": {"kT = 2 eV": {"value": 5.1e-16, "with_the_methods'_highest_and_lowest_ionisation_energies": [5e-16, 5.3e-16]}, "kT = 3 eV": {"value": 4e-15, "with_the_methods'_highest_and_lowest_ionisation_energies": [4e-15, 4.1e-15]}, "kT = 5 eV": {"value": 2.5e-14, "with_the_methods'_highest_and_lowest_ionisation_energies": [2.5e-14, 2.5e-14]}, "kT = 10 eV": {"value": 1.2e-13, "with_the_methods'_highest_and_lowest_ionisation_energies": [1.2e-13, 1.2e-13]}}, "on_G₀W₀'s_levels": {"G₀W₀_levels_[binding_eV,kinetic_eV,electrons,make-up]": [[9.6, 40.3, 2, "64% Os 5d, 20% Os 6s"], [9.7, 20.6, 2, "99% S 3p"], [10.5, 17.9, 2, "97% S 3p"], [10.8, 21.2, 4, "97% S 3p"], [12.2, 32.7, 4, "54% Os 5d, 44% S 3p"], [13.3, 29.6, 2, "61% S 3p, 23% Os 5d"], [13.8, 33.4, 4, "48% Os 5d, 43% S 3p"], [21.6, 16.7, 4, "87% S 3s"], [22.4, 14.3, 2, "72% S 3s"], [58.7, 56.7, 6, "99% Os 5p", "DFT's"], [99.4, 43.6, 2, "97% Os 5s", "DFT's"]], "BEB_cross_section_Å²": {"10 eV": 0.105, "12 eV": 1.3, "15 eV": 4.12, "20 eV": 8.3, "30 eV": 13.4, "50 eV": 16.7, "70 eV": 16.9, "100 eV": 15.9, "200 eV": 12.1, "500 eV": 6.87, "1000 eV": 4.1}, "its_peak": {"eV": 62, "Å²": 17.0}, "BEB_rate_coefficient_for_Maxwellian_electrons_m³_per_s": {"kT = 2 eV": 6.7e-16, "kT = 3 eV": 5.1e-15, "kT = 5 eV": 3e-14, "kT = 10 eV": 1.4e-13}, "agreement": "Its first level, at 9.59 eV, is within 1% of ωB97M-V's vertical ionisation energy without its spin–orbit shift. Its peak is 13% above that on Hartree–Fock's levels, and its rate at kT = 3 eV is 27% above theirs."}, "in_ωB97M-V": {"dipole_moment_D": 0.0, "mean_polarisability_Å³": 15.5}, "atoms_in_ωB97X-D3(BJ)_Å": "Os 0.000 0.000 0.000; S 0.464 -1.995 0.114; S -1.854 0.586 -0.655; S 1.389 1.408 0.544", "run_times": ["ωB97X-D3(BJ) relaxations of a neutral species, with its vibrations, and its single points in four functionals and with spin–orbit coupling, and its ions at that structure, its Hartree–Fock orbitals and its dipole in small fields, in PySCF (4 atoms): 1,139 s on 4 vCPUs (AMD EPYC).", "a repeat of a neutral's Hartree–Fock orbitals, in PySCF (4 atoms): 22 s on 16 vCPUs (Intel Xeon).", "ωB97X-D3(BJ) single points of a neutral and its cation, with the neutral's Hartree–Fock orbitals and G0W0 levels, in PySCF (4 atoms): 69 s on 4 vCPUs (AMD EPYC)."]}